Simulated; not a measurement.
{"formula": "K4AuOBr", "space_group": "Cmcm", "property": "Bader charges", "method": {"name": "r²SCAN+rVV10, with Bader's analysis of the density", "program": "our DFT code", "known_error": "In our tests on over 100 crystals, our DFT code's and VASP's mean charges of an element differed by 0.01 e in the median, and by about 0.3 e at most, in perchlorates, where our DFT code's match a calculation with all the electrons."}, "notes": ["A Bader charge is not an oxidation state: in a salt it's usually smaller, and in an alloy it also counts how the atoms share the space.", "Our own script averages the atoms' charges, and gives any maximum of the density on a bond between two like atoms of a non-metal or metalloid to those atoms.", "The values leave out spin–orbit coupling.", "The remaining notes are on the crystal's structure and ground state.", "In our tests on compounds of Rh, Ir, Pd, Pt or Au with oxygen or a halogen, the gap in r²SCAN+rVV10 was typically 30 to 50% narrower than HSE06's, which may itself be too wide."], "structure": {"cell": {"a": 7.232, "b": 16.407, "c": 7.227}, "sites": [["K", "4c", 0, 0.0936, 0.25], ["K", "4c", 0, 0.4048, 0.25], ["K", "8d", 0.25, 0.25, 0], ["Au", "4c", 0, 0.6062, 0.25], ["O", "4c", 0, 0.2496, 0.25], ["Br", "4c", 0, 0.8928, 0.25]], "relaxed_in": "r²SCAN+rVV10", "starting_structure": "a calculated one from the Alexandria database"}, "values": {"mean_charges_e": {"K": 0.79, "Au": -0.83, "O": -1.49, "Br": -0.85}, "mean_basin_volumes_Å3": {"K": 22.1, "Au": 53.4, "O": 19.6, "Br": 49.8}}, "ground_state": {"method": "r²SCAN+rVV10", "program": "our DFT code", "energy_above_hull_meV_per_atom": 30, "magnetic_order": "none"}, "run_times": {"this_property": ["Our DFT code, r²SCAN+rVV10 single point with Bader charges (14 atoms, 90 k-points): 70 s on 4 vCPUs (Intel Xeon)."]}}